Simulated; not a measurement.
{"title": "Infrared bands before and after a step. Si₂H₆(g) → Si₂H₅* + H*, at the two atoms of one dimer (bare Si and bare Si) on otherwise H-covered Si(001)-2×1", "sort": "dissociative adsorption", "process": "epitaxy on Si from the vapour, or its doping, pretreatment or contamination", "equation": "Si₂H₆(g) → Si₂H₅* + H*", "surface": "H-covered Si(001)-2×1: rows of dimers, eight to a cell. Each dangling bond bears H, except at the reacting site. The site is the two atoms of one dimer (Si and Si), which are bare. What it costs to uncover a site isn't counted. In the equation, * marks a group on the surface.", "molecules": ["disilane"], "series": [{"series": "dissociative adsorption, as the reaction changes (crystal: Si; face: (001)-2×1; cover of the other sites: H; at the two atoms of one dimer (bare Si and bare Si))", "what_changes": "the reaction", "here": "Si₂H₆(g) → Si₂H₅* + H*"}, {"series": "dissociative adsorption, as the cover of the other sites changes (reaction: Si₂H₆(g) → Si₂H₅* + H*; crystal: Si; face: (001)-2×1; at the two atoms of one dimer (bare Si and bare Si))", "what_changes": "the cover of the other sites", "here": "H"}, {"series": "dissociative adsorption, as the crystal changes (reaction: Si₂H₆(g) → Si₂H₅* + H*; face: (001)-2×1; cover of the other sites: H; site: the two atoms of one dimer)", "what_changes": "the crystal", "here": "Si, at the two atoms of one dimer (bare Si and bare Si)"}, {"series": "dissociative adsorption, as the face changes (reaction: Si₂H₆(g) → Si₂H₅* + H*; crystal: Si; cover of the other sites: H)", "what_changes": "the face", "here": "(001)-2×1, at the two atoms of one dimer (bare Si and bare Si)"}, {"series": "dissociative adsorption, as the site changes (reaction: Si₂H₆(g) → Si₂H₅* + H*; crystal: Si; face: (001)-2×1; cover of the other sites: H)", "what_changes": "the site", "here": "at the two atoms of one dimer (bare Si and bare Si)"}, {"series": "dissociative adsorption, as the site's atoms change (reaction: Si₂H₆(g) → Si₂H₅* + H*; crystal: Si; face: (001)-2×1; cover of the other sites: H; site: the two atoms of one dimer)", "what_changes": "the site's atoms", "here": "at the two atoms of one dimer (bare Si and bare Si)"}], "method": {"structures": "The slab has 7 atomic layers, and was built at the bulk's r²SCAN+rVV10 lattice constants. Its lowest two layers are held, as is the underside's ending of H. The top's reconstruction and cover were chosen, and weren't tested against others. A learned potential (or in a few steps a rule) proposed the step's product, and r²SCAN+rVV10 in our DFT code relaxed it and the surface before the step. Lower forms may exist. The periodic cell is 15.37 by 15.37 Å at 90°, with about 10 Å of vacuum along z. For this record each method relaxed all but the 64 held atoms again, in that same cell, by our quasi-Newton optimiser on VASP's forces, to 0.015 eV/Å unless a doubt says otherwise.", "dft": "Plane-wave PAW DFT in VASP 6.6.1, with a cutoff of 520 eV, the single k-point (0.25, 0.25), Gaussian smearing of 0.02 eV, a dipole correction, and no spin unless a note says so. A value is r²SCAN+rVV10's unless it names another method.", "vibrations": "Each method's force constants are from central differences of its forces, at ±0.03 Å, or ±0.015 Å for an H on C, N, O, F or another H. Only the atoms whose positions are listed move: the added and the reacting groups, some other groups whose bond to H the step stretches, shortens or turns, and some of the atoms that hold them. The others are held in place, and atoms that a translation of the slab relates share their constants.", "bands": "A band gathers nearby modes with one assignment, and gives their summed intensity and their mean wavenumber, weighted by the intensities of r²SCAN+rVV10's modes. Another method's modes, and those with every moving H replaced by D, are matched by overlap, and left out where that is poor. Modes under 300 cm⁻¹ aren't given, nor the slab's own, nor most that are dark because like groups move out of phase. A band's coupling is the kinetic energy that the held neighbours would have as free masses, as a share of its own. It's stated from 4%, where the band is less sure, and the band is left out from 8%, or from 30% for a ligand's own motion. Some that are given still lie among the slab's own phonons, and would mix with them.", "assignments": "Our code makes the assignments, by each bond's share of the potential energy and the bends' kinetic energies. Shares are rough for bends, and for bonds in a ring or a bridge, so a name with a share under half is unsure too. “On” lists a group's bonded neighbours, and a dash says nothing of a bond's order. Symmetric and antisymmetric compare a bridge's bonds to like atoms, and otherwise the like bonds of the atom that is named first. A force constant is the Cartesian one between the bond's two atoms, along the bond, and not a valence one.", "intensities": "An intensity is the usual double-harmonic one, per mole of cells, for only the named directions of the field. The normal one is from the slope of the whole cell's dipole, so it includes the slab's screening, and is that for a field in the vacuum. That slope is found from the forces in fields of ±0.1 V/Å. The in-plane one sums both directions, from PBEsol's Born charges by perturbation theory, with no dipole correction. These are rough on so few k-points, and what their sum misses zero by is taken off the slab's own heavy atoms. ", "anharmonicity": "“With anharmonicity” is an estimate for stretches of H, which takes each bond as a Morse oscillator whose exponent is from DFT's forces at ±0.06 Å, with one exponent for all of a carbon's H. It's rough for hydrogen-bonded groups."}, "known_errors": ["Against 31 measured bands of groups on semiconductors, r²SCAN+rVV10's wavenumbers (with anharmonicity for stretches of H, and otherwise harmonic) are a median 0.6% off, or 12 cm⁻¹, with 12 too high. 30 are within 6%, and the worst is 7% off. Of 23 differences of 20 cm⁻¹ or more between like bands, 23 have the right sign, and their median error is 30%. That passed our marks, which were a median of 2.5%, nine in ten within 6%, four signs in five, and differences to 50%.", "Intensities weren't checked on surfaces. In 21 measured bands of 8 small gases, r²SCAN+rVV10's are a median 18% off, and lie between 0.7 and 1.6 times the measured ones, which are themselves unsure by 10 to 20%.", "On 10 structures, letting one more shell of atoms move moved the bands above 1200 cm⁻¹ by a median of under 0.1% (at most 0.9%), and moved or split the lower ones by a median 0.7% (at most 7.4%). The former's intensities of over 10 km/mol changed by a median of under 1% (at most 87%).", "On 10 structures, a cutoff of 800 eV with finer grids (or on a metal a finer k-mesh and semicore shells) moved the bands above 1200 cm⁻¹ by a median 0.4% (at most 0.9%), and moved or split the lower ones by a median 0.2% (at most 2.1%). The former's intensities of over 10 km/mol changed by a median 3% (at most 25%).", "Wavenumbers are unscaled, and are for this one structure at rest, with its periodic images moving in phase. Overtones, Fermi resonances, line widths, temperature, other conformers and sites, and coupling to groups that are held are all left out."], "after_the_step": {"moving_atoms": "Si₄H₆", "modes_given": "18 of 30", "bands": [{"assignment": "antisymmetric Si–H stretch of SiH₃ on Si", "at": "Si159", "modes": 2, "harmonic_per_cm": {"r²SCAN+rVV10": 2215, "rev-vdW-DF2": 2148, "PBEsol": 2148}, "range_per_cm": [2209, 2220], "by_field_per_cm": {"normal": 2211, "in_plane": 2218}, "with_anharmonicity_per_cm": 2139, "harmonic_with_D_per_cm": 1600, "bond_Å": {"r²SCAN+rVV10": 1.485, "rev-vdW-DF2": 1.496, "PBEsol": 1.5}, "force_constant_eV_per_Å2": 16.6}, {"assignment": "symmetric Si–H stretch of SiH₃ on Si", "at": "Si159", "modes": 1, "harmonic_per_cm": {"r²SCAN+rVV10": 2198, "rev-vdW-DF2": 2129, "PBEsol": 2120}, "with_anharmonicity_per_cm": 2121, "harmonic_with_D_per_cm": 1565, "normal_intensity_km_per_mol": {"r²SCAN+rVV10": 0.4, "rev-vdW-DF2": 0.3, "PBEsol": 0.8}, "bond_Å": {"r²SCAN+rVV10": 1.486, "rev-vdW-DF2": 1.497, "PBEsol": 1.501}, "force_constant_eV_per_Å2": 16.5}, {"assignment": "antisymmetric Si–H stretch of SiH₂ on two Si", "at": "Si160", "modes": 1, "harmonic_per_cm": {"r²SCAN+rVV10": 2186, "rev-vdW-DF2": 2117, "PBEsol": 2128}, "with_anharmonicity_per_cm": 2108, "harmonic_with_D_per_cm": 1578, "bond_Å": {"r²SCAN+rVV10": 1.489, "rev-vdW-DF2": 1.5, "PBEsol": 1.502}, "force_constant_eV_per_Å2": 16.3}, {"assignment": "symmetric Si–H stretch of SiH₂ on two Si", "at": "Si160", "modes": 1, "harmonic_per_cm": {"r²SCAN+rVV10": 2169, "rev-vdW-DF2": 2097, "PBEsol": 2108}, "with_anharmonicity_per_cm": 2090, "harmonic_with_D_per_cm": 1553, "normal_intensity_km_per_mol": {"r²SCAN+rVV10": 1.6, "rev-vdW-DF2": 1.5, "PBEsol": 1.8}, "bond_Å": {"r²SCAN+rVV10": 1.491, "rev-vdW-DF2": 1.503, "PBEsol": 1.504}, "force_constant_eV_per_Å2": 16.1}, {"assignment": "Si–H stretch of SiH on three Si", "at": "Si12", "modes": 1, "harmonic_per_cm": {"r²SCAN+rVV10": 2154, "rev-vdW-DF2": 2077, "PBEsol": 2093}, "with_anharmonicity_per_cm": 2074, "harmonic_with_D_per_cm": 1549, "bond_Å": {"r²SCAN+rVV10": 1.493, "rev-vdW-DF2": 1.506, "PBEsol": 1.507}, "force_constant_eV_per_Å2": 16.1}, {"assignment": "antisymmetric deformation of SiH₃ on Si", "at": "Si159", "modes": 2, "harmonic_per_cm": {"r²SCAN+rVV10": 936, "rev-vdW-DF2": 905, "PBEsol": 882}, "range_per_cm": [934, 942], "by_field_per_cm": {"normal": 940, "in_plane": 934}, "harmonic_with_D_per_cm": 672}, {"assignment": "scissor of SiH₂ on two Si", "at": "Si160", "modes": 1, "harmonic_per_cm": {"r²SCAN+rVV10": 915, "rev-vdW-DF2": 884, "PBEsol": 864}, "harmonic_with_D_per_cm": 662}, {"assignment": "umbrella of SiH₃ on Si", "at": "Si159", "modes": 1, "harmonic_per_cm": {"r²SCAN+rVV10": 865, "rev-vdW-DF2": 838, "PBEsol": 812}, "harmonic_with_D_per_cm": 641}, {"assignment": "wag of SiH₂ on two Si", "at": "Si160", "share_percent": 64, "mixed_with": "twist of SiH₂ on two Si (18%)", "modes": 1, "harmonic_per_cm": {"r²SCAN+rVV10": 700, "rev-vdW-DF2": 676, "PBEsol": 653}, "harmonic_with_D_per_cm": 538}, {"assignment": "twist of SiH₂ on two Si", "at": "Si160", "share_percent": 52, "mixed_with": "rock of SiH₃ on Si (23%); wag of SiH₂ on two Si (21%)", "modes": 1, "harmonic_per_cm": {"r²SCAN+rVV10": 670, "rev-vdW-DF2": 646, "PBEsol": 633}, "harmonic_with_D_per_cm": 496}, {"assignment": "bend of SiH on three Si", "at": "Si12", "modes": 2, "harmonic_per_cm": {"r²SCAN+rVV10": 623, "rev-vdW-DF2": 595, "PBEsol": 586}, "harmonic_with_D_per_cm": 465, "normal_intensity_km_per_mol": {"r²SCAN+rVV10": 0.5, "rev-vdW-DF2": 0.4, "PBEsol": 0.3}}, {"assignment": "rock of SiH₃ on Si", "at": "Si159", "share_percent": 58, "modes": 2, "harmonic_per_cm": {"r²SCAN+rVV10": 508, "rev-vdW-DF2": 492, "PBEsol": 479}, "range_per_cm": [507, 515]}, {"assignment": "Si–Si stretch of SiH₂ on two Si", "at": "Si160", "share_percent": 49, "mixed_with": "Si–Si stretch of SiH₃ on Si (34%)", "modes": 1, "harmonic_per_cm": {"r²SCAN+rVV10": 472, "rev-vdW-DF2": 457, "PBEsol": 460}, "normal_intensity_km_per_mol": {"r²SCAN+rVV10": 0.2, "rev-vdW-DF2": 0.2, "PBEsol": 0.0}, "bond_Å": {"r²SCAN+rVV10": 2.351, "rev-vdW-DF2": 2.361, "PBEsol": 2.352}, "force_constant_eV_per_Å2": 8.4}, {"assignment": "Si–Si stretch of SiH₃ on Si", "at": "Si159", "share_percent": 52, "mixed_with": "motion of the slab's own bonds (31%)", "modes": 1, "harmonic_per_cm": {"r²SCAN+rVV10": 413, "rev-vdW-DF2": 400, "PBEsol": 404}, "normal_intensity_km_per_mol": {"r²SCAN+rVV10": 0.0, "rev-vdW-DF2": 0.0, "PBEsol": 0.0}, "in_plane_intensity_km_per_mol": {"PBEsol": 0.3}, "bond_Å": {"r²SCAN+rVV10": 2.338, "rev-vdW-DF2": 2.348, "PBEsol": 2.339}, "force_constant_eV_per_Å2": 9.6}], "strongest_left_out_for_their_coupling": ["rock of SiH₂ on two Si"], "agreement": "rev-vdW-DF2's wavenumbers lie a mean 3.4% below r²SCAN+rVV10's, and it agrees on the order of 22 of 22 pairs of bands 20 to 200 cm⁻¹ apart. PBEsol's wavenumbers lie a mean 4.4% below r²SCAN+rVV10's, and it agrees on the order of 22 of 22 pairs of bands 20 to 200 cm⁻¹ apart.", "positions_Å": "Si11 8.39 7.70 13.75; Si12 10.80 7.69 13.74; Si159 6.17 6.05 16.51; Si160 7.39 7.94 15.86; H161 11.34 7.69 15.13; H162 6.44 9.08 15.76; H163 8.40 8.29 16.89; H164 5.08 6.43 17.45; H165 5.56 5.43 15.31; H166 7.05 5.05 17.17"}, "difference_spectrum": {"about": "r²SCAN+rVV10's harmonic spectrum of the moving groups alone, after the step less before, for a field along the normal, with Gaussian lines 20 cm⁻¹ wide at half height. These are its largest peaks above 1010 cm⁻¹ that come from the bands given, each as the km/mol of one line of the same height. A band that only shifts makes a loss beside a gain, though one of the two can be too low or too weak to be listed. Gases aren't included. Nor are any groups that were held, whose intensities can change by as much or more, as an adsorbate screens or turns them.", "peaks": [{"per_cm": 2210, "mostly": "antisymmetric Si–H stretch of SiH₃ on Si"}, {"per_cm": 2154, "mostly": "Si–H stretch of SiH on three Si"}]}, "notes": ["No bands were calculated before the step, where the reacting site has only bare atoms."], "run_times": ["r²SCAN+rVV10 relaxation in VASP, after a rough warm-up in PBEsol (166 atoms): 884 s on 32 vCPUs (AMD EPYC).", "r²SCAN+rVV10 force constants and dipole derivatives by finite differences in VASP, after a rough warm-up in PBEsol, 3 runs (166 atoms): 6,974 to 8,562 s each on 32 vCPUs (AMD EPYC).", "r²SCAN+rVV10 forces in two fields along the normal in VASP, after a rough warm-up in PBEsol (166 atoms): 1,332 s on 32 vCPUs (AMD EPYC).", "rev-vdW-DF2 relaxation in VASP, after a rough warm-up in PBEsol (166 atoms): 1,018 s on 16 vCPUs (Intel Xeon).", "rev-vdW-DF2 force constants and dipole derivatives by finite differences in VASP, after a rough warm-up in PBEsol, 2 runs (166 atoms): 5,601 to 9,090 s each on 16 vCPUs (AMD EPYC).", "rev-vdW-DF2 forces in two fields along the normal in VASP, after a rough warm-up in PBEsol (166 atoms): 1,210 s on 16 vCPUs (AMD EPYC).", "PBEsol relaxation in VASP, after a rough warm-up in PBEsol (166 atoms): 388 s on 16 vCPUs (AMD EPYC).", "PBEsol force constants and dipole derivatives by finite differences in VASP, after a rough warm-up in PBEsol, 2 runs (166 atoms): 2,888 to 7,533 s each on 16 vCPUs (AMD EPYC).", "PBEsol Born charges by perturbation theory in VASP, after a rough warm-up in PBEsol (166 atoms): 3,451 s on 16 vCPUs (AMD EPYC).", "PBEsol forces in two fields along the normal in VASP, after a rough warm-up in PBEsol (166 atoms): 751 s on 16 vCPUs (AMD EPYC)."]}